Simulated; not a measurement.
{"formula": "Sr2Ag(PO4)2", "space_group": "C2/m", "property": "electric field gradients and quadrupole couplings", "method": {"name": "r²SCAN", "program": "dft", "known_error": "In our tests on 74 crystals, none a known magnet or with a U, 83 quadrupole couplings lay typically 10% from the measured ones, but small ones can be far off, and in four salts with nearly degenerate d orbitals Fe's Mössbauer splittings were mostly 1.6 to 3 times too large."}, "notes": ["The gradients are for atoms at rest. Vzz is the tensor's principal value of largest size. A coupling is the size of eQVzz/h, for the isotope's tabulated quadrupole moment Q (Stone, IAEA, INDC(NDS)-0833, 2021). A site's number counts its element's sites in the structure's order.", "The gradients are those of the magnetic state, whose order, uneven filling of the orbitals or slight distortion can give a site a gradient or an asymmetry that the structure's symmetry forbids. Where it makes a site's atoms differ, the largest is given. An NQR line leaves out the hyperfine field of that order, which would split it.", "The remaining notes are on the crystal's structure and ground state.", "r²SCAN can choose the wrong magnetic order, or give one to a crystal that really has none."], "caution": "Some of these results are doubtful; see the notes after them.", "structure": {"cell": {"a": 11.746, "b": 5.24, "c": 6.52, "beta": 105.82}, "sites": [["Ag", "2a", 0, 0, 0], ["Sr", "4i", 0.33, 0, 0.2847], ["P", "4i", 0.3509, 0, 0.7846], ["O", "4i", 0.2286, 0, 0.6227], ["O", "4i", 0.4498, 0, 0.6754], ["O", "8j", 0.1424, 0.2636, 0.0667]], "relaxed_in": "r²SCAN", "starting_structure": "a calculated one, made by putting other elements into a structure from the Materials Project or the Crystallography Open Database and relaxing it with the learned potential PET-OMat"}, "values": {"sites": {"Ag": {"Vzz_1e21_V_per_m2": 5.4, "asymmetry": 0.76}, "Sr": {"Vzz_1e21_V_per_m2": 5.55, "asymmetry": 0.8, "isotope": "87Sr", "quadrupole_coupling_size_MHz": 40.9, "highest_NQR_line_MHz": 6.46}, "P": {"Vzz_1e21_V_per_m2": -2.07, "asymmetry": 0.97}, "O1": {"Vzz_1e21_V_per_m2": 7.22, "asymmetry": 0.07, "Vzz_axis": "towards a neighbouring P", "isotope": "17O", "quadrupole_coupling_size_MHz": 4.47, "highest_NQR_line_MHz": 1.34}, "O2": {"Vzz_1e21_V_per_m2": 7.63, "asymmetry": 0.08, "Vzz_axis": "towards a neighbouring P", "isotope": "17O", "quadrupole_coupling_size_MHz": 4.72, "highest_NQR_line_MHz": 1.42}, "O3": {"Vzz_1e21_V_per_m2": 8.55, "asymmetry": 0.67, "Vzz_axis": "at 20° to its shortest bond (to P)", "isotope": "17O", "quadrupole_coupling_size_MHz": 5.29, "highest_NQR_line_MHz": 1.48}}}, "ground_state": {"method": "r²SCAN", "program": "dft", "energy_above_hull_meV_per_atom": 4, "magnetic_order": "antiferromagnetic"}, "notes_on_the_results": {"notes": ["By Löwdin's projections, O1's p orbital along the axis of Vzz holds 1.57 electrons, and the two across it 1.75 each on average; O2's p orbital along the axis of Vzz holds 1.56 electrons, and the two across it 1.76 each on average; O3's p orbital along the axis of Vzz holds 1.55 electrons, and the two across it 1.76 each on average. These counts move charge from anions to cations, so they compare only between sites with like neighbours, and to about 0.03 electron. In our tests such counts followed large changes of a gradient, but not always those of about 10%.", "Where the asymmetry is near 1, Vzz's sign and axis say little.", "The remaining notes are on the crystal's structure and ground state.", "Without a U, the gap in r²SCAN of a compound with moments on an open d shell can be several times too narrow."]}, "run_times": {"this_property": ["r²SCAN single point with electric field gradients (26 atoms, 108 k-points, spin-polarised): 25 s on 16 vCPUs (AMD EPYC).", "r²SCAN single point (26 atoms, 108 k-points, spin-polarised): 72 s on 16 vCPUs (Intel Xeon).", "Together these used 26 vCPU-minutes."]}}